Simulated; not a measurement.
{"molecule": "TiMe2", "what": "The cross section and rate for the ionisation of dimethyltitanium by electrons, with its polarisability, in the gas", "formula": "C2H6Ti", "ligands": {"Me": "methyl"}, "about": "Each species is calculated as one molecule in vacuum, in its lowest form found. Molecules are chosen to fill series, and some have never been made.", "series": ["The ions of MMe2, in the gas", "The ions of TiMeX, in the gas", "The ions of TiX2, in the gas", "The ions of TiCpₙMe2, in the gas", "The ions of TiCp₂₋ₙMeₙ, in the gas", "The ions of TiMeₙ, in the gas", "The ions of TiMe₂₋ₙFₙ, in the gas", "The ions of TiMe₂₋ₙClₙ, in the gas"], "method": {"structure": "The lowest form found of the neutral, a triplet, from starts that the learned potential OrbMol-v2 proposed. It was relaxed in ωB97X-D3(BJ), in PySCF.", "cross_section": "The binary-encounter-Bethe (BEB) model of Kim and Rudd (Phys. Rev. A 50, 3954), a formula with no fitted constant, on the binding and kinetic energies of Hartree–Fock orbitals from PySCF 2.15.1. Those are in def2-TZVP. The level with the largest share (96%) of the orbital that ωB97X-D3(BJ)'s ion lacks is moved to ωB97M-V's vertical ionisation energy, as is any that lies above that, and the others keep Hartree–Fock's energies, which are often too deep. The rates depend strongly on those levels, so they're rougher than the peak. It's the total over all the ions that a collision gives, but leaves out excitation followed by autoionisation. Orbitals of like energies are listed together. Atoms beyond Ne have that basis uncontracted, and SBKJC core potentials, after Huo and Kim (Chem. Phys. Lett. 319, 576). Ionisation from those cores is left out.", "on_G₀W₀'s_levels": "The same sum, on ωB97X-D3(BJ)'s orbitals in that basis, with their binding energies from PySCF's G₀W₀ (density-fitted, by analytic continuation), and with no level moved. Each estimates a band of the photoelectron spectrum, without spin–orbit coupling, though beyond about 20 eV a real band often breaks up into satellites. Levels that DFT puts deeper than 40 eV only keep DFT's energies, and are marked so. A level's make-up is Löwdin's, in the free atoms' orbitals. Each spin has levels of its own, which only roughly stand for the ion's multiplets.", "dipole_and_polarisability": "ωB97M-V without its VV10 term, in PySCF, with all electrons in x2c-TZVPPall and diffuse functions. The polarisability is the electronic part alone, from the dipole in small static fields."}, "checks_against_measurements": ["On 1 measured peak cross section of a transition metal's compound, BEB on Hartree–Fock's levels is off by 0.30 Å² (2.0%), but that is too few to judge. BEB on G₀W₀'s levels is off by 9.7%.", "The rates, and the cross sections away from the peak, aren't checked.", "On 23 measured first photoelectron bands of transition metals' compounds (mostly closed shells), G₀W₀ is off by a mean of 0.25 eV (2.6%) and at most 0.7 eV, which passes the limit of 5% that was set beforehand. Their deeper levels aren't checked.", "On 16 measured polarisabilities (of hydrides, halides, three metallocenes and OsO4), ωB97M-V is off by a mean of 0.31 Å³ (3.6%), which passes the limit of 6% that was set beforehand, as do its trends. It had no case like this one, so this counts as unchecked."], "vertical_ionisation_energy_eV": {"ωB97M-V": 6.82, "PBE0-D3(BJ)": 6.84, "r²SCAN-D4": 6.86, "B2GP-PLYP-D3(BJ)": 6.86, "CCSD(T)": 6.88}, "Hartree–Fock_orbitals_[binding_eV,kinetic_eV,electrons]": [[8.1, 46.3, 1, "moved to the ionisation energy"], [9.3, 36.5, 1], [9.5, 35.3, 1], [10.4, 29.4, 1], [10.8, 45.9, 1], [11.1, 100.1, 1], [13.8, 25.0, 6], [14.0, 24.7, 2], [23.9, 32.8, 4], [46.7, 65.2, 3], [50.4, 65.2, 3], [77.2, 36.9, 1], [80.2, 36.9, 1], [303.6, 435.9, 4]], "BEB_cross_section_Å²": {"8 eV": 0.15, "10 eV": 0.489, "12 eV": 1.17, "15 eV": 2.5, "20 eV": 5.04, "30 eV": 8.19, "50 eV": 10.5, "70 eV": 10.8, "100 eV": 10.4, "200 eV": 8.16, "500 eV": 4.77, "1000 eV": 2.89}, "its_peak": {"eV": 68, "Å²": 10.8}, "BEB_rate_coefficient_for_Maxwellian_electrons_m³_per_s": {"kT = 2 eV": {"value": 6.9e-16, "with_the_methods'_highest_and_lowest_ionisation_energies": [6.7e-16, 6.9e-16]}, "kT = 3 eV": {"value": 3.9e-15, "with_the_methods'_highest_and_lowest_ionisation_energies": [3.9e-15, 3.9e-15]}, "kT = 5 eV": {"value": 2e-14, "with_the_methods'_highest_and_lowest_ionisation_energies": [2e-14, 2e-14]}, "kT = 10 eV": {"value": 8.7e-14, "with_the_methods'_highest_and_lowest_ionisation_energies": [8.7e-14, 8.7e-14]}}, "on_G₀W₀'s_levels": {"G₀W₀_levels_[binding_eV,kinetic_eV,electrons,make-up]": [[6.9, 53.6, 1, "51% Ti 3d, 41% Ti 4s"], [7.7, 99.1, 1, "94% Ti 3d"], [8.8, 41.5, 2, "73% C 2p"], [9.7, 31.1, 1, "72% C 2p"], [9.8, 40.5, 1, "65% C 2p"], [13.3, 25.5, 8, "57% C 2p, 38% H 1s"], [21.1, 33.7, 4, "51% C 2s, 42% H 1s"], [41.7, 64.7, 3, "99% Ti 3p", "DFT's"], [43.5, 64.9, 3, "99% Ti 3p", "DFT's"], [67.0, 36.6, 1, "98% Ti 3s", "DFT's"], [68.6, 36.7, 1, "98% Ti 3s", "DFT's"], [278.0, 435.5, 4, "99% C 1s", "DFT's"]], "BEB_cross_section_Å²": {"8 eV": 0.136, "10 eV": 0.676, "12 eV": 1.55, "15 eV": 3.18, "20 eV": 5.9, "30 eV": 9.32, "50 eV": 11.7, "70 eV": 12.1, "100 eV": 11.6, "200 eV": 9.05, "500 eV": 5.28, "1000 eV": 3.19}, "its_peak": {"eV": 68, "Å²": 12.1}, "BEB_rate_coefficient_for_Maxwellian_electrons_m³_per_s": {"kT = 2 eV": 8.6e-16, "kT = 3 eV": 4.9e-15, "kT = 5 eV": 2.4e-14, "kT = 10 eV": 1e-13}, "agreement": "Its first level, at 6.91 eV, is 1% above ωB97M-V's vertical ionisation energy. Its peak is 11% above that on Hartree–Fock's levels, and its rate at kT = 3 eV is 24% above theirs."}, "in_ωB97M-V": {"dipole_moment_D": 2.2, "mean_polarisability_Å³": 12.8}, "atoms_in_ωB97X-D3(BJ)_Å": "Ti 0.000 0.000 0.000; C 1.800 -1.005 -0.469; H 1.812 -2.038 -0.105; H 1.959 -1.034 -1.557; H 2.664 -0.488 -0.028; C -1.598 -0.900 1.051; H -1.817 -0.350 1.977; H -1.389 -1.940 1.325; H -2.516 -0.895 0.445", "run_times": ["ωB97X-D3(BJ) relaxations of a neutral species, with its vibrations, and its single points in four functionals and with spin–orbit coupling, and its ions at that structure, its Hartree–Fock orbitals and its dipole in small fields, in PySCF (9 atoms): 1,051 s on 4 vCPUs (AMD EPYC).", "ωB97X-D3(BJ) single points of a neutral and its cation, with the neutral's Hartree–Fock orbitals and G0W0 levels, in PySCF (9 atoms): 45 s on 4 vCPUs (Intel Xeon)."]}